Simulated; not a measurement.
{"formula": "Pb6B10O21", "space_group": "P-1", "property": "point defect", "of": {"defect": "Bi on Pb's site", "site": ["Pb", "2i", 0.241, 0.2638, 0.064]}, "method": {"name": "HSE06 supercell at one k-point, with the atoms held where r²SCAN left them after a search in PBEsol, and corrected for its size", "program": "VASP 6.6.1, with our DFT code for the band gap and the permittivities, and pydefect 0.10.1 for the correction"}, "notes": ["Spin–orbit coupling is left out, and could move a level in the 6p shell of Bi by half an eV or more, though hardly one in its 6s shell.", "No charge more positive than +1 was calculated, so this Bi was never pentavalent, and a level may be missing low in the gap. Only the nearest neighbours are listed, so longer bonds may be left out.", "In such a compound of Pb, HSE06's gap may be too wide as well as too narrow, and the levels' depths err with it.", "The remaining notes are on the crystal's structure and ground state.", "The gap in r²SCAN is typically 20 to 30% too narrow, by our tests.", "With spin–orbit coupling a gap in r²SCAN is usually too narrow, so it needn't be nearer the real one than the gap without."], "structure": {"cell": {"a": 6.848, "b": 7.007, "c": 11.185, "alpha": 82.92, "beta": 78.3, "gamma": 61.16}, "sites": [["Pb", "2i", 0.0344, 0.7608, 0.5898], ["Pb", "2i", 0.241, 0.2638, 0.064], ["Pb", "2i", 0.3438, 0.1433, 0.6986], ["B", "2i", 0.1674, 0.5344, 0.2979], ["B", "2i", 0.2179, 0.869, 0.9451], ["B", "2i", 0.2768, 0.8255, 0.2415], ["B", "2i", 0.4444, 0.5672, 0.796], ["B", "2i", 0.4727, 0.3291, 0.4272], ["O", "1a", 0, 0, 0], ["O", "2i", 0.0312, 0.4816, 0.7112], ["O", "2i", 0.1135, 0.7674, 0.2938], ["O", "2i", 0.2328, 0.0375, 0.2379], ["O", "2i", 0.2455, 0.4286, 0.4179], ["O", "2i", 0.2604, 0.6828, 0.8919], ["O", "2i", 0.3519, 0.4227, 0.2002], ["O", "2i", 0.3717, 0.6641, 0.6739], ["O", "2i", 0.3737, 0.9359, 0.9455], ["O", "2i", 0.4475, 0.7778, 0.471], ["O", "2i", 0.4989, 0.6697, 0.2001]], "relaxed_in": "r²SCAN", "starting_structure": "a measured one from the Crystallography Open Database"}, "values": {"host_band_gap_eV": 4.36, "stable_charges": [1, -1], "further_charges_may_be_stable": true, "transition_levels": [{"charges": "+1/-1", "above_valence_band_eV": 3.42, "below_conduction_band_eV": 0.94}]}, "ground_state": {"method": "r²SCAN", "program": "our DFT code", "energy_above_hull_meV_per_atom": 1, "magnetic_order": "none"}, "notes_on_the_results": {"notes": ["Charges from +1 to −1 were calculated, in a supercell of 111 atoms whose images lie 11.9 Å apart. There, at one mean-value k-point, away from Γ, VASP relaxed twelve defect structures with PBEsol, and then, with r²SCAN, the best at each charge that the defect held. A relaxation stops, often at its first step in the second functional, once it is predicted to gain under 4 meV more in the first or 8 meV in the second, and that gain is counted. One that runs out of steps may have up to 50 meV left. The size correction (after Kumagai and Oba) uses a static permittivity taken as 10.6 to 19.3 by axis. In our DFT code's perturbation theory with r²SCAN a polar vibration is too near zero in frequency to fix the permittivity, and that vibration is taken as real and very soft. Of three sites it is on the one that is lowest at a charge of +1, by 0.14 and 0.22 eV in PBEsol. Its other charges were started only there, and on another site its levels may differ.", "VASP then ran HSE06 on three of the defect's structures and on the perfect cell, with the atoms held. Those are the states that were stable in r²SCAN or might become so, and the hybrid hasn't tested any other charge. The valence-band top is the perfect cell's highest level, moved by r²SCAN's step from its k-point to the true top, and the gap of 4.4 eV is HSE06's by our DFT code. These values leave out spin–orbit coupling, which narrows the ground state's gap by 0.22 eV.", "As the Fermi level rises through the gap, the defect's charge goes from +1 to −1. (+1/−1) lies 3.42 eV above the valence-band top and 0.94 eV below the conduction-band bottom. It takes more than one electron at once (negative U), and there the charge 0 lies 0.18 eV higher.", "Counting from the valence-band top, the study from r²SCAN's energies, in the same gap, has (+1/0) at 3.09 eV; (0/−1) unsettled at 3.68 eV. That study's energy at a charge of 0 isn't plain r²SCAN's, whose self-interaction tends to spread a carrier. The trapped electron's energy is taken from its orbital, as calculated in the same structure without that carrier.", "At a charge of +1, it has 4 O at 2.15 to 2.33 Å, where Pb had 4 O at 2.30 to 2.47 Å. At a charge of −1, it has 3 O at 2.32 to 2.43 Å, where Pb had 4 O at 2.30 to 2.47 Å (of which 1 O is now 3.50 Å away), and lies 0.4 Å off the site, and one O atom has moved 1.6 Å away from the defect's site.", "With self-interaction taken out, the study in r²SCAN traps an electron 1.27 eV from the conduction-band bottom, at a charge of 0. Methods can differ by half an eV or more on such a carrier, even on one structure."], "on_the_method": {"known_error": "Twenty donors' levels were 0.13 eV from measured ones on average, but the eight deeper than 0.1 eV were 0.3 off and the worst 1.2."}}, "run_times": {"this_property": ["Our DFT code, r²SCAN single point (37 atoms, 24 k-points): 6 s on 16 vCPUs (AMD EPYC).", "Our DFT code, HSE06 single point with band energies (37 atoms, 18 k-points, bands at 3 k-points): 3.5 min on 16 vCPUs (AMD EPYC).", "Our DFT code, r²SCAN single point with band energies (37 atoms, 48 k-points, bands at 4 k-points): 16 s on 16 vCPUs (AMD EPYC).", "Our DFT code, r²SCAN DFPT Γ-point phonons, permittivity and Born charges with their ground state (37 atoms, 24 k-points, further k-points of its own for the field's response): 2.1 min on 16 vCPUs (Intel Xeon).", "pydefect, finite-size charge corrections, 19 runs: 2 to 5 s each on 4 vCPUs (AMD EPYC), summing to 53 s.", "Its runs, timed or not, include those on the perfect crystal, and the semilocal search for the defect's structures."]}}